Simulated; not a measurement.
{"series": "abstraction by a radical, as the reaction changes (crystal: Si; face: (110); cover of the other sites: H; at a surface Si atom)", "what_changes": "the reaction", "about": "These values are gathered from the members' own records, and the series may have further members that aren't given here. A pair of members is compared in the methods that have both. The methods disagree on it if two put it in opposite orders, each by more than any stated margin, and it's otherwise too close to tell if one is within that margin. Signs are counted likewise. A percentage is null where the mean size is within the margin. Agreement between methods doesn't show that they're right.", "quantities": [{"quantity": "the largest rise on the whole way from the reactants to the products, any desorption included, in eV", "methods_and_checks": ["Plane-wave PAW DFT on slabs in the DFT code, with no zero-point terms. A learned potential proposed the structures, r²SCAN+rVV10 converged them, and any other method is a single point on those. This sort of step missed our check against measurements. Against 3 measured activation energies for an H atom to take hydrogen from silicon or diamond, with zero-point terms added and the lowest of our mechanisms for each, r²SCAN+rVV10 was off by 0.15 eV on average (131% of their mean size), and too low in each. Most of that error is diamond's, as silicon has almost no barrier. RPBE has no dispersion term, so can put a state that dispersion binds, as it does a large adsorbed molecule, far too high. The methods' agreement is therefore also counted without it. A value “on a cluster” is a hybrid's on the slab, corrected to the named method on a cluster that is cut from it, and so isn't independent of that hybrid's."], "members": [{"member": "Cl(g) + H* → HCl(g)", "note": "No saddle was found.", "r²SCAN+rVV10": 0.22, "CCSD(T) on a cluster": 0.16, "HSE06-D3(BJ)": 0.26, "rev-vdW-DF2": 0.24, "RPBE": 0.02, "ωB97M-V on a cluster": 0.17}, {"member": "GeH₃(g) + H* → GeH₄(g)", "note": "No saddle was found.", "r²SCAN+rVV10": 0.15, "CCSD(T) on a cluster": 0.21, "HSE06-D3(BJ)": 0.25, "rev-vdW-DF2": 0.16, "RPBE": 0.09, "ωB97M-V on a cluster": 0.21}, {"member": "H(g) + H* → H₂(g)", "note": "No saddle was found.", "r²SCAN+rVV10": 0.0}, {"member": "SiH₃(g) + H* → SiH₄(g)", "note": "A path with no barrier was found. The rise from the adsorbed complex is unknown."}], "agreement": {"margin": 0.03, "all methods but CCSD(T) on a cluster and RPBE and ωB97M-V on a cluster": {"on_each_member's_sign": {"agree": 2, "disagree": 0}, "on_each_pair's_order": {"agree": 0, "disagree": 0, "too_close_to_tell": 1}}, "all methods": {"on_each_member's_sign": {"agree": 1, "disagree": 0, "too_close_to_tell": 1}, "on_each_pair's_order": {"agree": 0, "disagree": 1}}, "HSE06-D3(BJ) against r²SCAN+rVV10": {"on_each_member's_sign": {"agree": 2, "disagree": 0}, "on_each_pair's_order": {"agree": 0, "disagree": 0, "too_close_to_tell": 1}, "mean_difference": 0.07, "mean_absolute_difference_as_percent_of_the_mean_size": 37.8, "mean_absolute_difference_in_changes_between_members_as_percent_of_their_mean_size": 85.7}, "rev-vdW-DF2 against r²SCAN+rVV10": {"on_each_member's_sign": {"agree": 2, "disagree": 0}, "on_each_pair's_order": {"agree": 1, "disagree": 0}, "mean_difference": 0.015, "mean_absolute_difference_as_percent_of_the_mean_size": 8.1, "mean_absolute_difference_in_changes_between_members_as_percent_of_their_mean_size": 14.3}, "CCSD(T) on a cluster against r²SCAN+rVV10": {"on_each_member's_sign": {"agree": 2, "disagree": 0}, "on_each_pair's_order": {"agree": 0, "disagree": 1}, "mean_difference": 0.0, "mean_absolute_difference_as_percent_of_the_mean_size": 32.4, "mean_absolute_difference_in_changes_between_members_as_percent_of_their_mean_size": 171.4}, "RPBE against r²SCAN+rVV10": {"on_each_member's_sign": {"agree": 1, "disagree": 0, "too_close_to_tell": 1}, "on_each_pair's_order": {"agree": 0, "disagree": 1}, "mean_difference": -0.13, "mean_absolute_difference_as_percent_of_the_mean_size": 70.3, "mean_absolute_difference_in_changes_between_members_as_percent_of_their_mean_size": 200.0}, "ωB97M-V on a cluster against r²SCAN+rVV10": {"on_each_member's_sign": {"agree": 2, "disagree": 0}, "on_each_pair's_order": {"agree": 0, "disagree": 1}, "mean_difference": 0.005, "mean_absolute_difference_as_percent_of_the_mean_size": 29.7, "mean_absolute_difference_in_changes_between_members_as_percent_of_their_mean_size": 157.1}}}, {"quantity": "the reaction energy, in eV", "methods_and_checks": ["Plane-wave PAW DFT on slabs in the DFT code, with no zero-point terms. A learned potential proposed the structures, r²SCAN+rVV10 converged them, and any other method is a single point on those. This sort of step missed our check against measurements. Against 3 measured activation energies for an H atom to take hydrogen from silicon or diamond, with zero-point terms added and the lowest of our mechanisms for each, r²SCAN+rVV10 was off by 0.15 eV on average (131% of their mean size), and too low in each. Most of that error is diamond's, as silicon has almost no barrier. RPBE has no dispersion term, so can put a state that dispersion binds, as it does a large adsorbed molecule, far too high. The methods' agreement is therefore also counted without it. A value “on a cluster” is a hybrid's on the slab, corrected to the named method on a cluster that is cut from it, and so isn't independent of that hybrid's."], "members": [{"member": "Cl(g) + H* → HCl(g)", "r²SCAN+rVV10": -1.12, "CCSD(T) on a cluster": -0.98, "HSE06-D3(BJ)": -1.12, "rev-vdW-DF2": -1.14, "RPBE": -1.16, "ωB97M-V on a cluster": -1.01}, {"member": "GeH₃(g) + H* → GeH₄(g)", "r²SCAN+rVV10": -0.26, "CCSD(T) on a cluster": -0.26, "HSE06-D3(BJ)": -0.29, "rev-vdW-DF2": -0.26, "RPBE": -0.28, "ωB97M-V on a cluster": -0.19}, {"member": "H(g) + H* → H₂(g)", "r²SCAN+rVV10": -1.18, "CCSD(T) on a cluster": -1.05, "HSE06-D3(BJ)": -1.09, "rev-vdW-DF2": -1.29, "RPBE": -1.25, "ωB97M-V": -0.99}, {"member": "SiH₃(g) + H* → SiH₄(g)", "note": "Its own record lists a doubt.", "r²SCAN+rVV10": -0.51, "CCSD(T) on a cluster": -0.55, "HSE06-D3(BJ)": -0.55, "rev-vdW-DF2": -0.54, "RPBE": -0.55, "ωB97M-V on a cluster": -0.56}], "agreement": {"margin": 0.03, "all methods but CCSD(T) on a cluster and RPBE and ωB97M-V on a cluster": {"on_each_member's_sign": {"agree": 4, "disagree": 0}, "on_each_pair's_order": {"agree": 5, "disagree": 0, "too_close_to_tell": 1}}, "all methods": {"on_each_member's_sign": {"agree": 4, "disagree": 0}, "on_each_pair's_order": {"agree": 5, "disagree": 0, "too_close_to_tell": 1}}, "HSE06-D3(BJ) against r²SCAN+rVV10": {"on_each_member's_sign": {"agree": 4, "disagree": 0}, "on_each_pair's_order": {"agree": 5, "disagree": 0, "too_close_to_tell": 1}, "mean_difference": 0.005, "mean_absolute_difference_as_percent_of_the_mean_size": 5.2, "mean_absolute_difference_in_changes_between_members_as_percent_of_their_mean_size": 12.5}, "rev-vdW-DF2 against r²SCAN+rVV10": {"on_each_member's_sign": {"agree": 4, "disagree": 0}, "on_each_pair's_order": {"agree": 6, "disagree": 0}, "mean_difference": -0.04, "mean_absolute_difference_as_percent_of_the_mean_size": 5.2, "mean_absolute_difference_in_changes_between_members_as_percent_of_their_mean_size": 10.1}, "CCSD(T) on a cluster against r²SCAN+rVV10": {"on_each_member's_sign": {"agree": 4, "disagree": 0}, "on_each_pair's_order": {"agree": 6, "disagree": 0}, "mean_difference": 0.0575, "mean_absolute_difference_as_percent_of_the_mean_size": 10.1, "mean_absolute_difference_in_changes_between_members_as_percent_of_their_mean_size": 19.9}, "RPBE against r²SCAN+rVV10": {"on_each_member's_sign": {"agree": 4, "disagree": 0}, "on_each_pair's_order": {"agree": 6, "disagree": 0}, "mean_difference": -0.0425, "mean_absolute_difference_as_percent_of_the_mean_size": 5.5, "mean_absolute_difference_in_changes_between_members_as_percent_of_their_mean_size": 4.5}, "ωB97M-V on a cluster against r²SCAN+rVV10": {"on_each_member's_sign": {"agree": 3, "disagree": 0}, "on_each_pair's_order": {"agree": 3, "disagree": 0}, "mean_difference": 0.0433, "mean_absolute_difference_as_percent_of_the_mean_size": 12.2, "mean_absolute_difference_in_changes_between_members_as_percent_of_their_mean_size": 18.6}}}, {"quantity": "the adsorption energy, in eV", "methods_and_checks": ["Plane-wave PAW DFT on slabs in the DFT code, with no zero-point terms. A learned potential proposed the structures, r²SCAN+rVV10 converged them, and any other method is a single point on those. This sort of step missed our check against measurements. Against 3 measured activation energies for an H atom to take hydrogen from silicon or diamond, with zero-point terms added and the lowest of our mechanisms for each, r²SCAN+rVV10 was off by 0.15 eV on average (131% of their mean size), and too low in each. Most of that error is diamond's, as silicon has almost no barrier. RPBE has no dispersion term, so can put a state that dispersion binds, as it does a large adsorbed molecule, far too high. The methods' agreement is therefore also counted without it. A value “on a cluster” is a hybrid's on the slab, corrected to the named method on a cluster that is cut from it, and so isn't independent of that hybrid's."], "members": [{"member": "GeH₃(g) + H* → GeH₄(g)", "r²SCAN+rVV10": -0.18, "CCSD(T) on a cluster": -0.21, "HSE06-D3(BJ)": -0.29, "rev-vdW-DF2": -0.21, "RPBE": 0.09, "ωB97M-V on a cluster": -0.22}, {"member": "SiH₃(g) + H* → SiH₄(g)", "note": "Its own record lists a doubt.", "r²SCAN+rVV10": -0.28, "CCSD(T) on a cluster": -0.1, "HSE06-D3(BJ)": -0.34, "rev-vdW-DF2": -0.34, "RPBE": 0.05, "ωB97M-V on a cluster": -0.18}], "agreement": {"margin": 0.03, "all methods but CCSD(T) on a cluster and RPBE and ωB97M-V on a cluster": {"on_each_member's_sign": {"agree": 2, "disagree": 0}, "on_each_pair's_order": {"agree": 1, "disagree": 0}}, "all methods": {"on_each_member's_sign": {"agree": 0, "disagree": 2}, "on_each_pair's_order": {"agree": 0, "disagree": 1}}, "HSE06-D3(BJ) against r²SCAN+rVV10": {"on_each_member's_sign": {"agree": 2, "disagree": 0}, "on_each_pair's_order": {"agree": 1, "disagree": 0}, "mean_difference": -0.085, "mean_absolute_difference_as_percent_of_the_mean_size": 37.0, "mean_absolute_difference_in_changes_between_members_as_percent_of_their_mean_size": 50.0}, "rev-vdW-DF2 against r²SCAN+rVV10": {"on_each_member's_sign": {"agree": 2, "disagree": 0}, "on_each_pair's_order": {"agree": 1, "disagree": 0}, "mean_difference": -0.045, "mean_absolute_difference_as_percent_of_the_mean_size": 19.6, "mean_absolute_difference_in_changes_between_members_as_percent_of_their_mean_size": 30.0}, "CCSD(T) on a cluster against r²SCAN+rVV10": {"on_each_member's_sign": {"agree": 2, "disagree": 0}, "on_each_pair's_order": {"agree": 0, "disagree": 1}, "mean_difference": 0.075, "mean_absolute_difference_as_percent_of_the_mean_size": 45.7, "mean_absolute_difference_in_changes_between_members_as_percent_of_their_mean_size": 210.0}, "RPBE against r²SCAN+rVV10": {"on_each_member's_sign": {"agree": 0, "disagree": 2}, "on_each_pair's_order": {"agree": 1, "disagree": 0}, "mean_difference": 0.3, "mean_absolute_difference_as_percent_of_the_mean_size": 130.4, "mean_absolute_difference_in_changes_between_members_as_percent_of_their_mean_size": 60.0}, "ωB97M-V on a cluster against r²SCAN+rVV10": {"on_each_member's_sign": {"agree": 2, "disagree": 0}, "on_each_pair's_order": {"agree": 0, "disagree": 1}, "mean_difference": 0.03, "mean_absolute_difference_as_percent_of_the_mean_size": 30.4, "mean_absolute_difference_in_changes_between_members_as_percent_of_their_mean_size": 140.0}}}]}